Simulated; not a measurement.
{"formula": "NaOsH2Cl8", "space_group": "C2/m", "property": "effective masses", "method": {"name": "r²SCAN+rVV10 without spin–orbit coupling or phonons, as the bare bands' conductivity masses, averaged over each edge's carriers at 300 K", "program": "The DFT code and BoltzTraP2 26.3.1"}, "notes": ["A carrier's mass is the harmonic mean over directions.", "The distance to the next band is the least at one k-point, among the states within 0.1 eV of the edge.", "Spin–orbit coupling on its heavy atoms can change the masses markedly.", "The moments are held in their order, which a real crystal may have lost at 300 K. Another order, even of nearly the same energy, can halve or double a heavy mass.", "Values are capped at 50 mₑ. A heavier mass is only rough, and the interpolation's noise can make it far too light.", "The remaining notes are on the crystal's structure and ground state.", "Without a U, the gap in r²SCAN+rVV10 of a compound with moments on an open d shell can be several times too narrow.", "With spin–orbit coupling a gap in r²SCAN+rVV10 is usually too narrow, so it needn't be nearer the real one than the gap without.", "The magnetic orders were compared without spin–orbit coupling, which is strong on Os, and can change which is lowest.", "r²SCAN+rVV10 can choose the wrong magnetic order, or give one to a crystal that really has none."], "caution": "Some of these results are doubtful; see the notes after them.", "structure": {"cell": {"a": 9.723, "b": 7.315, "c": 7.646, "beta": 92.44}, "sites": [["Na", "2a", 0, 0, 0], ["Os", "2c", 0, 0, 0.5], ["H", "4i", 0.2812, 0, 0.8087], ["Cl", "4i", 0.2366, 0, 0.5076], ["Cl", "4i", 0.2898, 0, 0.9791], ["Cl", "8j", -0.0033, 0.2258, 0.288]], "relaxed_in": "r²SCAN+rVV10", "starting_structure": "a calculated one from the Alexandria database"}, "values": {"electron_mass_mₑ": 4.8, "electron_masses_by_direction_mₑ": {"along b": 1.9, "along a": 9.7, "along c": "over 50"}, "electron_density_of_states_mass_mₑ": 5.7, "effective_density_of_conduction_states_at_300_K_per_cm3": 3.4e+20, "distance_to_the_next_conduction_band_of_its_spin_eV": 0.1, "hole_mass_mₑ": 1.9, "hole_masses_by_direction_mₑ": {"along a": 1.2, "along b": 1.3, "normal to the ab plane": "over 50"}, "hole_density_of_states_mass_mₑ": 3.0, "effective_density_of_valence_states_at_300_K_per_cm3": 1.3e+20, "distance_to_the_next_valence_band_of_its_spin_eV": 0.19}, "ground_state": {"method": "r²SCAN+rVV10", "program": "dft", "energy_above_hull_meV_per_atom": 4, "magnetic_order": "antiferromagnetic"}, "notes_on_the_results": {"notes": ["Electrons: 1.91 mₑ along b, 9.67 along a and 310 along c, with a harmonic mean of 4.76. Their density-of-states mass, with all bands and valleys, is 5.66 mₑ. At the edge's own wavevector, the next band of its spin lies 0.21 eV higher. Among the states within 0.1 eV of the edge, that vertical distance falls to about 0.10 eV.", "Holes: 1.21 mₑ along a, 1.33 along b and 86 normal to the ab plane, with a harmonic mean of 1.88. Their density-of-states mass, with all bands and valleys, is 3.03 mₑ. At the edge's own wavevector, the next band of its spin lies 0.34 eV lower. Among the states within 0.1 eV of the edge, that vertical distance falls to about 0.19 eV.", "The gap of these bands, 1.04 eV, is well under HSE06's, 2.02, so their edges may be other states than the real ones, or have other shapes.", "The magnetic cell is twice as large as the crystal's primitive cell. That folds the bands, so the next band can be the same one, brought from another wavevector."], "on_the_method": {"known_error": "We have no test on magnets or on bands as narrow as its electrons', whose masses depend strongly on the functional, and whose real carriers often hop as small polarons."}}, "run_times": {"this_property": ["r²SCAN+rVV10 single point with band energies, 5 runs (24 atoms, 72 k-points, spin-polarised): from 32 s (bands at 256 k-points) to 2.0 min (bands at 320 k-points) on 16 vCPUs, summing to 5.0 min.", "BoltzTraP2, band interpolation and Boltzmann transport (24 atoms, 12 bands, 517 irreducible k-points): 6 s on 4 vCPUs (AMD EPYC).", "Together these used 81 vCPU-minutes."]}}